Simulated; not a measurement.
{"formula": "VN", "space_group": "Fm-3m", "property": "the thermal expansion, the Grüneisen parameter, and the volume and bulk modulus when warm", "method": {"name": "quasi-harmonic phonons, starting from the crystal as relaxed in r²SCAN", "program": "The DFT code; the learned potential PET-OMat; the learned potential PET-OMAD; the learned potential PET-MAD", "settings": {"functional": "r2SCAN", "axes": false}, "run_in": "r²SCAN", "by_quantity": ["bulk modulus: r²SCAN, Reuss's bound at 300 K", "Grüneisen parameter, linear thermal expansion: r²SCAN, quasi-harmonic to first order, at 300 K", "heat capacity: r²SCAN, quasi-harmonic to first order, at constant pressure, with the electrons' part, if any, at 300 K", "mean linear thermal expansion: r²SCAN, quasi-harmonic to first order"], "in_general": "Phonons at a few wavevectors are calculated with the crystal pulled and pushed, after relaxing it in the chosen functional. Grüneisen's relation gives the expansion, at the volume of 0 K. Further anharmonicity and magnetic disorder are left out. For 50 simple crystals at 300 K, PBEsol and r²SCAN were typically 5–10% off measurement, and one time in ten a quarter off (Adachi, 2009; Corruccini and Gniewek, 1961; others). The DFT code gives the forces and stresses. Our own scripts take the compliance and the phonons by finite differences, and sum over the modes. Learned potentials, on structures that they relaxed, usually guide the choice of wavevectors and swelling.", "caveats": ["This first-order formula was chosen here over the full quasi-harmonic one because it matched measured expansions better, and this crystal may have been among those compared."]}, "caution": "Some of these results are doubtful; see the notes after them.", "values": {"mean_linear_thermal_expansion_at_300_K_by_r²SCAN_in_10⁻⁶/K": 4.8, "mean_linear_thermal_expansion_from_300_to_1000_K_by_r²SCAN_in_10⁻⁶/K": 6.3, "mean_Grüneisen_parameter_at_300_K_by_r²SCAN": 1.02, "thermal_pressure_coefficient_at_300_K_by_r²SCAN_in_MPa/K": 3.73, "Reuss_bulk_modulus_at_300_K_by_r²SCAN_in_GPa": "255.0 (and 263.5 at 0 K without vibrations)", "heat_capacity_at_constant_pressure_at_300_K_by_r²SCAN_in_J/(K·mol_of_atoms)": 19.8, "volume_at_300_K_with_vibrations_by_r²SCAN_in_Å³_per_atom": "9.0 (and 8.92 without them)", "mean_linear_thermal_expansion_at_300_K_in_the_full_quasi-harmonic_approximation_by_r²SCAN_in_10⁻⁶/K": 5.0, "share_of_the_positive_part_of_the_expansion_at_300_K_that_modes_with_a_negative_Grüneisen_parameter_cancel_by_r²SCAN_in_%": 11}, "structure": {"cell": {"a": 4.148}, "sites": [["V", "4a", 0, 0, 0], ["N", "4b", 0.5, 0.5, 0.5]], "relaxed_in": "r²SCAN", "starting_structure": "a measured one from the Crystallography Open Database"}, "notes_on_the_results": {"notes": ["Thermal expansion, quasi-harmonic to first order, in the DFT code with r²SCAN. The phonons are frozen waves at 11 special wavevectors, in supercells of up to 16 atoms, with the crystal pulled and pushed by up to 0.8%. As a check, a set that samples the zone more coarsely (6 special wavevectors, in supercells of up to 12 atoms) gives a mean coefficient of 4.6 × 10⁻⁶/K and a mean Grüneisen parameter of 0.97. Both sets were chosen from the lattice alone, since none of the learned potentials could guide the choice.", "At 300 K the mean linear coefficient is 4.8 × 10⁻⁶/K. The mean coefficient is 1.2 at 100 K, 3.4 at 200 K, 5.6 at 400 K, 6.1 at 500 K, 6.6 at 700 K, 6.9 at 1000 K and 7.0 at 1300 K, and averages 6.3 from 300 to 1000 K. The modes and the stiffness are kept as at 0 K, so a real crystal's coefficient usually rises further when hot.", "At 300 K the coefficient is the mean Grüneisen parameter, 1.02, times the heat capacity, 3.65 J/(K cm³), over three times the bulk modulus, 257.1 GPa by Reuss's bound, all at the volume that zero-point motion gives at 0 K. The first two multiply to the thermal pressure coefficient, by which the pressure rises at fixed volume: 3.73 MPa/K. The full quasi-harmonic approximation, which lets the crystal soften as it swells and here, as a simplification, takes each frequency as a straight line in the strain, gives 5.0 × 10⁻⁶/K, which is no surer.", "The lower half of the modes, at 190 cm⁻¹ on average and with 94% of their kinetic energy on V, have a Grüneisen parameter of 0.54, and add 1.5 × 10⁻⁶/K to the mean coefficient. For the upper half (520 cm⁻¹, 94% on N) those are 1.80 and 3.3. In the coarser set of wavevectors the parameters differ from these by up to 0.07, and the frequencies by up to 1%. The electrons add 0.1 × 10⁻⁶/K to the mean coefficient. Modes with a negative Grüneisen parameter cancel 11% of what the rest adds. In the coarser set that share is 11%.", "Zero-point motion changes the static crystal's volume by +0.64%, and warming to 300 K by a further +0.21%, which makes 9.00 Å³ per atom. That takes the bulk modulus from the static crystal's 263.5 GPa to 255.0. The heat capacity at 300 K is 19.7 J/(K·mol of atoms) at constant volume, and 19.8 at constant pressure. Of each, 0.5 is the electrons'.", "The calculated modes' frequencies follow, in cm⁻¹ at the volume of 0 K, with each one's Grüneisen parameter under an even pressure in brackets. At q = (1/4, 0, 0), which stands for 3.1% of the zone: 2 × 86 (0.25), 146 (2.84), 449 (2.33), 2 × 457 (1.76). At q = (3/4, 0, 0), which stands for 3.1% of the zone: 2 × 158 (−0.97), 186 (0.33), 2 × 494 (1.76), 530 (2.01). At q = (1/4, 1/4, 0), which stands for 6.2% of the zone: 100 (4.00), 123 (0.16), 230 (1.08), 383 (2.73), 499 (1.80), 541 (1.47). At q = (1/2, 1/4, 1/4), which stands for 12.5% of the zone: 138 (−0.02), 165 (2.36), 266 (0.63), 497 (1.88), 513 (1.94), 552 (1.55). At q = (1, 1/4, 1/4), which stands for 6.2% of the zone: 137 (−1.57), 177 (−1.36), 205 (−0.33), 492 (2.06), 510 (1.92), 564 (1.54). At q = (1/2, 1/2, 1/4), which stands for 12.5% of the zone: 172 (2.43), 177 (0.55), 285 (0.13), 477 (2.16), 529 (1.70), 578 (1.50). At q = (1/2, 1/4, 0), which stands for 12.5% of the zone: 156 (1.41), 189 (0.03), 260 (0.62), 469 (2.23), 480 (1.66), 580 (1.24). At q = (3/4, 1/2, 0), which stands for 12.5% of the zone: 158 (0.53), 213 (−0.55), 251 (0.74), 507 (2.07), 510 (1.62), 575 (1.35). At q = (3/4, 1/2, 1/4), which stands for 12.5% of the zone: 164 (1.53), 184 (0.95), 262 (0.22), 520 (1.95), 539 (1.65), 561 (1.50). At q = (3/4, 1/4, 0), which stands for 12.5% of the zone: 163 (1.68), 169 (−0.47), 218 (−0.38), 450 (2.43), 545 (1.64), 572 (1.52). At q = (1, 1/4, 0), which stands for 6.2% of the zone: 163 (0.50), 194 (−1.16), 219 (−1.61), 498 (2.17), 542 (1.44), 567 (1.35). Here q is in the reciprocal axes of the conventional cell.", "In DFT the crystal is stable at the wavevectors that were calculated, at the volume that it has at rest. The electrons are smeared by 0.25 eV, which can hide an instability that comes from states near the Fermi level. But in the learned potential PET-OMat, which relaxes the structure in place of DFT, the crystal has an imaginary mode of 207i cm⁻¹ at rest or under a slight strain. None of the distortions that DFT tried, frozen in with nothing relaxed, lowers its energy noticeably. If it has a very soft mode after all, DFT's wavevectors miss what that adds. Left out are defects, melting and other changes of phase, and any anharmonicity beyond the modes' shift with strain. The spins keep their order at 0 K, so what its loss does to the volume, which makes Invar and other magnets shrink, is left out too."], "on_the_method": {"caveats": ["In DFT the crystal is stable at the wavevectors that were calculated, at the volume that it has at rest. The electrons are smeared by 0.25 eV, which can hide an instability that comes from states near the Fermi level. But in the learned potential PET-OMat, which relaxes the structure in place of DFT, the crystal has an imaginary mode of 207i cm⁻¹ at rest or under a slight strain."]}}, "run_times": {"this_calculation": ["The learned potential PET-OMat, relaxation, and quasi-harmonic phonons in supercells (2-atom unit cell): 23 s on 4 vCPUs (AMD EPYC).", "The learned potential PET-OMAD, relaxation, and quasi-harmonic phonons in supercells (2-atom unit cell): 22 s on 4 vCPUs (AMD EPYC).", "The learned potential PET-MAD, relaxation, and quasi-harmonic phonons in supercells (2-atom unit cell): 30 s on 4 vCPUs (AMD EPYC).", "The learned potential PET-OMat, search for soft phonons and shears in small supercells, with nothing relaxed (4-atom unit cell, 18 irreducible q-points): 17 s on 4 vCPUs (AMD EPYC).", "The learned potential PET-MAD, search for soft phonons and shears in small supercells, with nothing relaxed (4-atom unit cell, 18 irreducible q-points): 20 s on 4 vCPUs (AMD EPYC).", "r²SCAN single point, 14 runs (spin-polarised): from 27 s (8 atoms, 1,152 k-points) to 82 s (4 atoms, 720 k-points) on 4 vCPUs (Intel Xeon), summing to 12 min.", "r²SCAN single point, 54 runs (spin-polarised): from 21 s (8 atoms, 1,152 k-points) to 3.0 min (12 atoms, 280 k-points) on 16 vCPUs, summing to 77 min.", "Together these used 21 vCPU-hours."]}}